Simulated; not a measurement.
{"formula": "La2Pt3AuZn4", "space_group": "P-4m2", "property": "electric field gradients and quadrupole couplings", "method": {"name": "r²SCAN", "program": "dft", "known_error": "These runs use's own PAW data, which differ from the ground state's."}, "notes": ["The gradients are for atoms at rest. Vzz is the tensor's principal value of largest size. A coupling is the size of eQVzz/h, for the isotope's tabulated quadrupole moment Q (Stone, IAEA, INDC(NDS)-0833, 2021). A site's number counts its element's sites in the structure's order.", "Spin–orbit coupling is left out, which can move the gradients at and beside Pt and Au. In our tests it moved some heavy elements' by next to nothing, and Bi's in Bi₂Se₃ by over half."], "structure": {"cell": {"a": 4.29, "c": 10.639}, "sites": [["La", "2g", 0, 0.5, 0.2504], ["Pt", "1a", 0, 0, 0], ["Pt", "2g", 0, 0.5, 0.6337], ["Au", "1b", 0.5, 0.5, 0], ["Zn", "1c", 0.5, 0.5, 0.5], ["Zn", "1d", 0, 0, 0.5], ["Zn", "2g", 0, 0.5, 0.869]], "relaxed_in": "r²SCAN", "starting_structure": "a calculated one from the Alexandria database"}, "values": {"sites": {"La": {"Vzz_1e21_V_per_m2": 2.95, "asymmetry": 0.53, "isotope": "139La", "quadrupole_coupling_size_MHz": 14.7, "highest_NQR_line_MHz": 3.06}, "Pt1": {"Vzz_1e21_V_per_m2": 6.81, "asymmetry": 0.0}, "Pt2": {"Vzz_1e21_V_per_m2": -15.6, "asymmetry": 0.06}, "Au": {"Vzz_1e21_V_per_m2": 12.2, "asymmetry": 0.0, "Vzz_axis": "along c", "isotope": "197Au", "quadrupole_coupling_size_MHz": 162, "highest_NQR_line_MHz": 80.9}, "Zn1": {"Vzz_1e21_V_per_m2": 0.16, "asymmetry": 0.0, "isotope": "67Zn", "quadrupole_coupling_size_MHz": 0.48, "highest_NQR_line_MHz": 0.144}, "Zn2": {"Vzz_1e21_V_per_m2": -0.17, "asymmetry": 0.0, "isotope": "67Zn", "quadrupole_coupling_size_MHz": 0.514, "highest_NQR_line_MHz": 0.154}, "Zn3": {"Vzz_1e21_V_per_m2": -4.48, "asymmetry": 0.53, "isotope": "67Zn", "quadrupole_coupling_size_MHz": 13.2, "highest_NQR_line_MHz": 3.78}}}, "ground_state": {"method": "r²SCAN", "program": "dft", "energy_above_hull_meV_per_atom": 38, "magnetic_order": "none"}, "notes_on_the_results": {"notes": ["By Löwdin's projections in the DFT code, Au's d orbitals hold 9.71 electrons, and dxy + dx²−y² − (dxz + dyz)/2 − dz² is +0.02, with z along the axis of Vzz. These counts move charge from anions to cations, so they compare only between sites with like neighbours, and to about 0.03 electron. A positive imbalance makes Vzz more positive, but uneven p orbitals, which aren't counted, often outweigh it.", "The gradient at Pt1 and Pt2 is what is left of large parts that cancel.", "The gradient at Au is less sure than the known error says. Those of linear gold(I) were 11 to 38% too small, and those of square-planar gold(III) up to 1.9 mm/s off, most of all where the measured one is near zero.", "At La, Pt1, Pt2, Zn1, Zn2 and Zn3, a coarser mesh of k-points may change the gradient by up to a quarter, or by 0.04 × 10²¹ V/m² where it is small.", "We haven't compared a gradient at Pt1 and Pt2 with measurement, so the known error doesn't cover it."]}, "run_times": {"this_property": ["r²SCAN single point with electric field gradients (10 atoms, 1,960 k-points): 2.0 min on 4 vCPUs (Intel Xeon).", "r²SCAN single point with electric field gradients on a coarser k-mesh as a check (10 atoms, 968 k-points): 2.0 min on 4 vCPUs (Intel Xeon).", "r²SCAN single point (10 atoms, 432 k-points): 48 s on 4 vCPUs (AMD EPYC).", "Together these used 19 vCPU-minutes."]}}